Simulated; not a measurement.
{"formula": "LiMg2Ir", "space_group": "Fm-3m", "property": "Mössbauer parameters", "of": {"nucleus": "193Ir"}, "method": {"name": "r²SCAN", "program": "dft", "known_error": "In our tests its isomer shifts missed 7 measured ones by 0.12 mm/s on average, of a range of 2.5, but none was in an alloy."}, "notes": ["The parameters are for atoms at rest. They are calculated with harder PAW data than usual. Velocities are for the γ ray of 73 keV.", "The isomer shift is against Ir metal, from the density at the nucleus by a straight line that is fitted to the measured shifts of 7 sites. So few sites make the known error itself unsure, and five of them are complex ions, which we calculated in salts of our own choice.", "The values leave out spin–orbit coupling."], "structure": {"cell": {"a": 6.315}, "sites": [["Li", "4a", 0, 0, 0], ["Mg", "8c", 0.25, 0.25, 0.25], ["Ir", "4b", 0.5, 0.5, 0.5]], "relaxed_in": "r²SCAN", "starting_structure": "a calculated one from the Open Quantum Materials Database"}, "values": {"sites": {"Ir": {"isomer_shift_mm_per_s": 1.03, "quadrupole_splitting_mm_per_s": 0}}}, "ground_state": {"method": "r²SCAN", "program": "dft", "energy_above_hull_meV_per_atom": 0, "magnetic_order": "none"}, "notes_on_the_results": {"notes": ["By Löwdin's projections, Ir's d orbitals hold 8.85 electrons. These counts move charge from anions to cations, so they compare only between sites with like neighbours, and to about 0.03 electron."]}, "run_times": {"this_property": ["r²SCAN single point with electric field gradients, 2 runs (4 atoms, 800 eV cutoff): 31 s (18×18×18 k-mesh) and 65 s (25×25×25 k-mesh) on 4 vCPUs (Intel Xeon).", "r²SCAN single point (4 atoms, 15×15×15 k-mesh): 10 s on 4 vCPUs (Intel Xeon).", "Together these used 7.1 vCPU-minutes."]}}